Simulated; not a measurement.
{"formula": "Ca4HgSn2", "space_group": "R-3m", "property": "relaxed structure and formation energy", "method": {"name": "r²SCAN", "program": "dft", "known_error": "On alloys and other crystals with few anions or none in our tests, it missed measured formation enthalpies by 0.05 eV per atom and volumes by 1.5% on average. Its competing phases and elements may have used any of our builds. Put on one zero, their energies agreed within 0.13 meV per atom in nine of ten, but about one magnetic run in fifty ended in another state."}, "notes": ["A learned potential took the relaxation's first steps, and DFT finished it. No distortion of lower symmetry was looked for, except any that an order of spins or orbitals brings, so the crystal may be unstable against one.", "The values with spin–orbit coupling rest on a further run, with no atom moved. All the others leave it out.", "The hull is built from a list of measured and predicted phases of these elements, in the same method. Most of those were relaxed by a learned potential and then loosely by DFT, which in a few left the potential's cell as it was.", "A label such as Ca1 counts that element's sites, in the structure's order.", "Our list of phases has no other structure of this formula, so none was compared."], "caution": "Some of these results are doubtful; see the notes after them.", "values": {"formation_energy_eV_per_atom": -0.739, "energy_above_hull_meV_per_atom": 8, "cohesive_energy_eV_per_atom": 2.93, "band_gap_eV": 0.0, "states_at_fermi_level_per_eV_per_atom": 0.02, "unenhanced_sommerfeld_coefficient_mJ_per_K2_per_mol_of_atoms": 0.05, "density_g_per_cm3": 4.53, "volume_Å3_per_atom": 31.34, "magnetic_order": "none", "formation_energy_with_spin_orbit_eV_per_atom": -0.747, "band_gap_with_spin_orbit_eV": 0.0, "states_at_fermi_level_with_spin_orbit_per_eV_per_atom": 0.03, "dimensions_of_bonding": 3, "is_polar": false, "nearest_neighbours_Å": {"Ca–Sn": 3.25, "Ca–Hg": 3.27}, "neighbours": {"Ca1": "4 Sn (1 at 3.25 and 3 at 3.27 Å), 1 Hg at 3.27 Å and 6 Ca (3 at 3.79 and 3 at 3.81 Å)", "Ca2": "3 Hg at 3.29 Å, 4 Sn (3 at 3.31 and 1 at 3.33 Å) and 6 Ca at 3.79 Å", "Hg": "8 Ca (2 at 3.27 and 6 at 3.29 Å) [cube]", "Sn": "8 Ca at 3.25 to 3.33 Å"}, "shortest_distances_of_other_pairs_Å": {"Hg–Sn": 3.83}, "lowest_mixture_of_other_formulas": [{"formula": "Ca2HgSn", "space_group": "Fm-3m", "share_of_atoms": 0.571, "formation_energy_eV_per_atom": -0.733, "structure_is_from": "the Materials Project"}, {"formula": "Ca2Sn", "space_group": "Pnma", "share_of_atoms": 0.429, "formation_energy_eV_per_atom": -0.766, "structure_is_from": "the Materials Project"}], "energy_above_that_mixture_meV_per_atom": 8}, "structure": {"cell": {"a": 5.375, "c": 26.299}, "sites": [["Ca", "6c", 0, 0, 0.1245], ["Ca", "6c", 0, 0, 0.3748], ["Hg", "3a", 0, 0, 0], ["Sn", "6c", 0, 0, 0.2481]], "relaxed_in": "r²SCAN", "before_relaxation": {"source": "a calculated one from the Alexandria database", "space_group": "R-3m", "cell": {"a": 5.396, "c": 26.348}, "sites": [["Ca", "6c", 0, 0, 0.1249], ["Ca", "6c", 0, 0, 0.3753], ["Hg", "3a", 0, 0, 0], ["Sn", "6c", 0, 0, 0.2483]]}}, "notes_on_the_results": {"notes": ["The states at the Fermi level are averaged over about 0.1 eV. Its bands overlap so little that this average may be what gives it most of them, so they and the Sommerfeld coefficient are only rough.", "The formation energy is relative to fcc Ca, solid Hg and grey Sn.", "The relaxed crystal is itself among the listed phases, one from Alexandria.", "No moments survive from a start with parallel spins.", "Any gap is under 0.05 eV, as the valence and conduction bands touch or nearly do.", "With spin–orbit coupling it has no gap, as the valence and conduction bands overlap by at least 0.06 eV. Without it there is none, as they overlap by at least 0.02 eV. The two overlaps come from different k-points, so a change in them needn't all be the coupling's.", "Its bands, in r²SCAN, touch or overlap only slightly, and that functional can close a real gap."]}, "run_times": {"relaxation_and_ground_state": ["The learned potential PET-MAD, first guess at the structure, which DFT may not use (7 atoms): 18 s on 4 vCPUs (AMD EPYC).", "r²SCAN single point, 5 runs (7 atoms): from 6 s (256 k-points) to 19 s (49 k-points, spin-polarised) on 4 vCPUs, summing to 46 s.", "r²SCAN relaxation (7 atoms, 108 k-points, 4 steps): 14 s on 4 vCPUs (Intel Xeon Platinum 8488C).", "r²SCAN single point with band energies, 3 runs (7 atoms, 108 k-points): from 12 s (bands at 68 k-points) to 16 s (bands at 396 k-points) on 4 vCPUs, summing to 41 s.", "r²SCAN single point with density of states (7 atoms, 108 k-points, 864-point k-mesh for the density of states): 10 s on 4 vCPUs (Intel Xeon 6975P-C).", "r²SCAN+SOC single point with density of states (7 atoms, 108 k-points, 864-point k-mesh for the density of states): 52 s on 4 vCPUs (Intel Xeon 6975P-C).", "r²SCAN+SOC single point with band energies (7 atoms, 108 k-points, bands at 10 k-points): 12 s on 4 vCPUs (AMD EPYC).", "Together these used 13 vCPU-minutes."]}}